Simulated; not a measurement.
{"formula": "Pd", "space_group": "Fm-3m", "property": "sound speeds, the Debye temperature, and rough estimates of the thermal conductivity", "method": {"name": "Christoffel's equation for sound, starting from the crystal as relaxed in rev-vdW-DF2", "program": "VASP 6.6.1", "run_in": "rev-vdW-DF2", "by_quantity": ["Debye temperature, longitudinal speed of sound, transverse speed of sound: rev-vdW-DF2, from the elastic constants"], "in_general": "The elastic constants, from strained cells in the ground state's own method, give the speeds and the Debye temperature. Cahill's model gives the conductivity of a glass, and Slack's formula a rough one for the crystal, with no scattering calculated and the anharmonicity guessed from Poisson's ratio. In our test on 51 measured crystals, with r²SCAN's elastic constants, Slack's was typically off by a factor of 2.6, either way. The ground state's own program gives the stresses. Our own scripts fit the elastic constants to them, and apply the published formulas."}, "values": {"longitudinal_sound_speed_of_a_polycrystal_in_km/s": 4.54, "shear_sound_speed_of_a_polycrystal_in_km/s": 2.0, "Debye_mean_of_the_sound_speeds_in_km/s": 2.23, "highest_sound_speed_in_any_direction_in_km/s": 4.83, "lowest_sound_speed_in_any_direction_in_km/s": 1.48, "acoustic_impedance_of_a_polycrystal_in_MRayl": 53.6, "Debye_temperature_from_the_elastic_constants_in_K": 270, "least_lattice_thermal_conductivity_at_300_K_by_Cahill's_model_in_W/(m_K)": 0.72, "lattice_thermal_conductivity_at_300_K_by_Slack's_formula_in_W/(m_K)": null}, "structure": {"cell": {"a": 3.914}, "sites": [["Pd", "4a", 0, 0, 0]], "relaxed_in": "rev-vdW-DF2", "starting_structure": "a measured one from the Crystallography Open Database"}, "notes_on_the_results": {"notes": ["Sound, from the elastic constants by VASP's rev-vdW-DF2: in a polycrystal 4.54 km/s lengthwise and 2.00 in shear, from a bulk modulus of 180 GPa, a shear modulus of 47.4 GPa and a density of 11.79 g/cm³. Its acoustic impedance is 53.6 MRayl.", "The three waves' speeds in km/s are 4.27, 2.46 and 2.46 along a. Over all directions they range from 1.48 to 4.83.", "Debye temperature: 270 K, from a mean speed of 2.23 km/s, which is over the single crystal's directions and weights the slowest waves most.", "Cahill's model gives 0.72 W/(m K) at 300 K for the conductivity that its lattice would have as a glass, which is roughly the least that it could have.", "In rev-vdW-DF2 it is a metal, whose electrons carry and scatter heat, so Slack's estimate is left out."]}, "run_times": {"this_calculation": ["The learned potential PET-OMat, finite-difference Hessian to precondition DFT's relaxation, 3 runs (1 atom): 1 s each on 4 vCPUs (AMD EPYC), summing to 3 s.", "VASP, rev-vdW-DF2 relaxation in a fixed cell for the elastic constants, 3 runs (1 atom, 29×29×29 k-mesh, spin-polarised, 1 step): 43 s to 2.0 min each on 16 vCPUs (AMD EPYC), summing to 4.6 min.", "Together these used 74 vCPU-minutes."]}}